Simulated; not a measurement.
{"material": "amorphous Hf₅₇Mg₄₃ oxide", "nominal_atomic_percent": {"Hf": 22.18, "Mg": 16.73, "O": 61.09}, "how_its_cells_were_made": "The learned potential PET-MAD-S 1.6 cooled 6 melts of about 99 atoms (starting temperature 4100 to 4400 K) at 90 to 97 K/ps, with its pressure corrected to DFT's, to 45% of their starting temperature, and then to 300 K in a few ps. VASP, in r²SCAN+rVV10 without spin, then relaxed each glass's atoms and volume at 0 K. Springs kept the hot anions from pairing. So fast a quench leaves more disorder than a real glass has, and the composition may really crystallise or unmix.", "cell": "Number 6 of 6. One cell's values scatter about the glass's.", "atoms_in_the_cell": {"Hf": 22, "Mg": 17, "O": 61}, "structure": {"method": "A learned potential's quench, last relaxed in r²SCAN+rVV10 by our DFT code.", "cubic_cell_side_angstrom": 10.52, "positions_angstrom": {"Hf": [[7.47, 3.19, 3.04], [8.82, 0.31, 3.39], [1.58, 7.67, 10.24], [4.77, 7.81, 7.52], [6.26, 7.47, 0.19], [3.32, 5.08, 6.05], [1.03, 8.07, 3.43], [7.76, 9.55, 8.34], [6.22, 2.28, 8.61], [8.44, 2.24, 6.08], [3.91, 10.14, 2.77], [9.93, 5.7, 5.18], [1.2, 3.93, 0.24], [5.94, 10.34, 5.65], [0.51, 0.96, 8.22], [7.14, 8.0, 3.36], [6.54, 0.09, 0.94], [1.41, 0.23, 0.7], [9.87, 9.25, 5.97], [9.45, 6.65, 8.84], [4.05, 10.36, 9.17], [4.83, 5.08, 2.66]], "Mg": [[3.21, 1.24, 6.39], [0.76, 1.9, 3.14], [7.23, 4.34, 0.31], [4.37, 2.49, 1.13], [6.29, 5.2, 8.05], [4.2, 7.49, 4.47], [0.81, 4.09, 7.41], [1.84, 8.2, 7.15], [9.36, 5.97, 1.77], [3.9, 5.3, 9.84], [9.08, 1.74, 0.43], [4.53, 2.51, 4.14], [3.31, 3.03, 8.45], [1.82, 4.7, 3.36], [6.8, 5.41, 5.13], [9.36, 8.98, 0.5], [8.83, 3.89, 8.54]], "O": [[0.28, 9.71, 9.81], [9.55, 5.41, 7.09], [3.79, 3.22, 5.8], [9.84, 1.67, 4.54], [10.24, 0.76, 1.85], [1.24, 4.7, 5.41], [9.22, 0.2, 7.26], [5.21, 3.93, 9.05], [8.6, 4.19, 1.77], [2.27, 0.64, 9.35], [5.37, 5.9, 6.46], [0.81, 3.59, 2.13], [2.18, 5.87, 0.3], [3.17, 8.37, 8.9], [10.14, 7.02, 0.26], [7.79, 5.46, 9.32], [7.23, 3.54, 7.19], [5.48, 9.04, 4.18], [2.73, 4.87, 7.94], [3.54, 3.53, 2.72], [9.03, 8.16, 7.43], [8.3, 6.77, 4.52], [8.15, 9.38, 2.09], [4.41, 1.53, 7.98], [6.91, 0.87, 7.22], [5.36, 1.25, 10.26], [0.38, 2.02, 10.17], [5.24, 1.04, 2.3], [4.96, 6.03, 0.91], [10.49, 4.65, 9.34], [3.3, 7.31, 6.24], [5.32, 6.66, 9.04], [8.53, 4.03, 4.8], [0.28, 6.19, 3.17], [7.81, 2.76, 9.81], [4.25, 0.69, 4.79], [7.19, 1.45, 4.55], [7.99, 9.55, 4.84], [2.32, 0.84, 2.57], [1.79, 2.24, 7.39], [5.79, 6.55, 3.72], [5.93, 3.97, 4.1], [1.1, 10.0, 6.8], [5.69, 8.85, 1.64], [3.02, 3.29, 10.39], [10.41, 9.57, 3.97], [0.47, 7.55, 5.5], [5.87, 9.31, 9.57], [4.28, 9.81, 7.07], [7.79, 1.48, 1.96], [1.01, 8.75, 1.53], [3.32, 5.78, 3.98], [7.56, 6.84, 1.65], [6.0, 3.65, 1.62], [2.89, 8.58, 3.61], [3.35, 9.89, 0.74], [8.14, 0.11, 10.11], [8.05, 8.04, 9.72], [9.85, 2.62, 7.46], [6.49, 8.7, 6.91], [0.85, 7.21, 8.48]]}}, "density": {"method": "The volume that VASP's r²SCAN+rVV10 gave after the learned potential's quench.", "known_error": "It was 4% from the measured density (root mean square) in 45 oxide glasses and dense films.", "g_per_cm3": 7.58}, "thermal_conductivity": {"method": "Calculated by the harmonic theory of Allen and Feldman, in r²SCAN+rVV10 without spin, by our plane-wave PAW DFT code. That relaxed the cell's atoms again at its volume, to 0.003 eV/Å, and found its force constants by perturbation theory, at 500 eV and Γ. They were interpolated to 4×4×4 wavevectors, with the long-ranged forces of the Born charges. A mode's diffusivity sums its couplings to the others by the heat flux, and we gave that sum's delta function a Gaussian's standard deviation of 1.2 meV, which is four spacings of the lower half of the modes. The modes have Bose–Einstein statistics, and the structure is frozen at every temperature. Anharmonicity, the long free paths of sound waves, any electrons' heat and a film's interfaces are left out.", "known_error": "It usually reads low, and it failed its check on films. For about 55 bulk oxide glasses at room temperature, it gave a median 0.8 of the measured value, and 0.65 to 1.1 for eight in ten. About a quarter of those were measured as diffusivities, which we multiplied by our own heat capacities. For 19 oxide and nitride films the median was 0.8 too, but that range was 0.5 to 1.6, and it predicted the changes between one laboratory's films no better than assuming none. In–Zn and In–Ga–Zn oxides read 0.45 to 0.75, and no oxide of Hf or Zr could be checked. Other temperatures are nearly unchecked, and the cold values can be much lower still, as Si₃N₄'s was at 100 K.", "at_300_k_w_per_m_k": 0.911, "along_x_y_and_z_at_300_k_w_per_m_k": [0.869, 0.937, 0.927], "by_temperature_w_per_m_k": {"100 K": 0.41, "150 K": 0.596, "200 K": 0.738, "250 K": 0.84, "300 K": 0.911, "400 K": 0.999, "500 K": 1.05, "600 K": 1.07}}, "dielectric_response": {"method": "Perturbation theory in r²SCAN+rVV10 by our DFT code, on a shifted 2×2×2 mesh, with the ions' part from the harmonic modes at Γ. One soft mode can dominate that part in a cell.", "known_error": "These weren't themselves checked against measurements. In 356 oxide cells both constants were a median 2% above those of a method in VASP, whose static constant erred by about 25% against measured oxides. That one was 1.6 to 1.8 times too high for five of nine films with much La or Zr, and only 0.4 to 0.6 of the four highest measured constants, those of Nb₂O₅, SrTa₂O₆, LaLuO₃ and a bismuth borate.", "electronic_dielectric_constant": 3.91, "static_dielectric_constant": 17.7, "mean_born_charges_e": {"Hf": 4.75, "Mg": 2.13, "O": -2.3}}, "run_times": ["r²SCAN+rVV10 relaxation, perturbation theory with a field and Allen–Feldman sums in our DFT code (100 atoms): 789 s on 16 vCPUs (AMD EPYC)."]}